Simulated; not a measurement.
{"formula": "Sn6SeS5", "space_group": "C2/m", "property": "band gap", "method": {"name": "HSE06, without phonons or spin–orbit coupling, but for the values that name the coupling", "program": "dft", "known_error": "In our tests HSE06 closed several narrow gaps, of up to 0.3 eV, and an optical one of 0.75 eV. A zero can also be false where the real crystal has a lower symmetry."}, "notes": ["The calculation keeps the crystal's symmetry, so it could miss a gap that needs orbitals or charges to order, or atoms to pair.", "The change that spin–orbit coupling makes to the gap is from HSE06 made self-consistent with it.", "A gap that the coupling opens usually lies between inverted bands.", "The remaining notes are on the crystal's structure and ground state.", "The ground state's two gaps alone don't show whether spin–orbit coupling has inverted the bands."], "caution": "The crystal's structure or ground state is in some doubt; see the notes after the results.", "values": {"band_gap_eV": 0.0, "band_gap_with_spin_orbit_eV": 0.16}, "structure": {"cell": {"a": 7.109, "b": 12.351, "c": 7.121, "beta": 109.59}, "sites": [["Sn", "4i", 0.2536, 0, 0.7425], ["Sn", "8j", 0.2457, 0.3301, 0.7487], ["Se", "2a", 0, 0, 0], ["S", "2d", 0, 0.5, 0.5], ["S", "4g", 0, 0.3302, 0], ["S", "4h", 0, 0.1619, 0.5]], "relaxed_in": "r²SCAN+rVV10", "starting_structure": "a calculated one from the Alexandria database"}, "ground_state": {"method": "r²SCAN+rVV10", "program": "dft", "energy_above_hull_meV_per_atom": 86, "band_gap_eV": 0.0, "band_gap_with_spin_orbit_eV": 0.15, "magnetic_order": "none"}, "notes_on_the_results": {"notes": ["The bands touch, cross or nearly do, so any gap is under 0.05 eV.", "The band edges aren't followed once the gap has closed, so how far the bands overlap or have crossed is unknown.", "The remaining notes are on the crystal's structure and ground state.", "The ground state's bands, in r²SCAN+rVV10, touch or overlap only slightly, and that functional can close a real gap."]}, "run_times": {"this_property": ["HSE06 single point with band energies, 4 runs (12 atoms, 4×4×4 k-mesh): from 42 s (bands at 6 k-points) to 52 s (bands at 10 k-points) on 16 vCPUs (AMD EPYC), summing to 3.1 min.", "HSE06+SOC single point with band energies, 5 runs (12 atoms, 4×4×4 k-mesh): from 4.0 min (bands at 2 k-points) to 6.4 min (bands at 17 k-points) on 32 vCPUs (AMD EPYC), summing to 24 min.", "Together these used 14 vCPU-hours."]}}